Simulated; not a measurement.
{"title": "Diffusion of Ir through ZrSi₂, by Zr vacancies", "series": ["Guests in ZrSi₂, on the Zr site", "Ir in silicides, on a metal's site"], "method": "Plane-wave PAW DFT in our DFT code, in a neutral periodic cell of the ideal crystal, of fixed size, at 0 K, with no zero-point energy or spin–orbit coupling. The learned potential PET-MAD-S 1.6 proposed starting structures, and gives none of the values. r²SCAN relaxed them with quicker settings: a 2×2×2 k-mesh, a smearing of 0.2 eV, coarser grids, larger cores for a host's late metals, and plane waves that fade out around 390 eV. r²SCAN's energies are single points at those structures, on a 5×5×5 mesh (interpolated from a coarser one) with that cutoff at 570 eV and a search for lower electronic and magnetic states, and are extrapolated from a smearing of 0.1 eV to none. PBEsol, RPBE and optB86b-vdW gave single points on the coarse mesh, with spin only where r²SCAN has moments and with those structures stretched to each one's own lattice, and take r²SCAN's correction for the mesh.", "search": "The potential found 51 forms and tried 203 paths between them. r²SCAN then made 37 relaxations, screened the saddles that could matter by single points, and made 34 climbing-image elastic bands, from bent starts. No saddle's vibrations were calculated. The search allows one vacancy, within 6.6 Å of the guest, and at most one host atom on a wrong site, so it leaves out clusters of vacancies. This is diffusion through the perfect lattice, while in a real film grain boundaries are often much faster.", "definitions": "The migration barrier is the highest saddle of the lowest path found on which the guest can travel without end, over the defect's lowest form. The pair has to travel as a whole, so the vacancy must also get round the guest, or leave it and come back. A binding energy is positive where the two attract. The activation energies are the highest saddle over the lone guest on its site, with and without the cost of making the vacancy, and hold at low temperature while few guests are paired. But where a vacancy costs less than the binding energy, most guests on these sites are paired in equilibrium, so the one with equilibrium vacancies counts from the pair, and equals the migration barrier. Clusters aren't allowed for. A guest that prefers another sort of site has to pay that difference too. A removed host atom goes to a reservoir at either of two limits. Each is where the host meets that pure element (hexagonal close-packed Zr; diamond-cubic Si) or, if that comes first, where the other element's vacancies cost nothing. Each method has its own limits, which are named as in r²SCAN. These are outer bounds, which ignore antisites, the host's other compounds and any that the guest would form. A relaxation volume is by how much the defect would swell the crystal at a fixed shape (which the bulk modulus also assumes), and directions are on the conventional cell's three axes.", "known_errors": "Against measurements, the main method's activation energies with equilibrium vacancies, taken at a pure element's chemical potential or midway between the two and not at these records' narrower limits, were 51% off on average (2.25 eV, and at worst 101% too high, for Mo in MoSi₂) for 10 cases in TiC, ZrC, NbC, NiAl, MoSi₂, TiSi₂, CoSi₂ and TiN, and 9 were too high. That misses our mark for the values. The other functionals erred alike. The cell's size and the search's limits explain a part. The rest, which wasn't tested, is probably that real samples are off stoichiometry, and diffuse by clusters of defects or along boundaries. So diffusion in a real film may be many decades faster. The barrier wasn't checked apart from the other terms. In tests, a final mesh 1.6 times as dense moved 9 barriers by 0.01 eV on average (0.4% of their size, and 0.03 eV at most), and 21 vacancies' formation energies by 0.03 eV on average (1.4% of their size, and 0.13 eV at most). Cells of twice the size moved 14 barriers by 0.09 eV on average (3.0% of their size, and 0.39 eV at most), and 12 vacancies' formation energies by 0.07 eV on average (2.3% of their size, and 0.29 eV at most). VASP in our DFT code's place moved 7 barriers by 0.01 eV on average (0.3% of their size, and 0.02 eV at most), and 4 vacancies' formation energies by 0.01 eV on average (0.3% of their size, and 0.02 eV at most). The search can miss a lower path or form. Of 53 routes that a test searched again, twice as hard and with other potentials, 4 ended with a saddle or a resting form over 0.1 eV lower, and 2 with one that much higher, by up to 23% of the barrier. Binding energies are less sure in proportion. The denser mesh moved 7 of them by 0.03 eV on average (9% of their size, and 0.06 eV at most), and the larger cells moved 10 by 0.04 eV (10%, and 0.14 eV at most).", "doubts": ["Some of these results are doubtful; see the notes after them."], "host": {"name": "ZrSi₂", "structure": "ZrSi₂ type (C49)", "space_group": "Cmcm (63)", "r²SCAN lattice constants, Å": [3.688, 14.868, 3.666], "r²SCAN bulk modulus, GPa": 133, "supercell": "120 sites, at least 13.93 Å from their images", "formation energy, eV per atom": {"r²SCAN": -0.66, "PBEsol": -0.76, "RPBE": -0.63, "optB86b-vdW": -0.67}, "r²SCAN mean Bader charges, e": {"Zr": 1.44, "Si": -0.72}, "r²SCAN chemical potentials, in eV from the pure elements'": {"Zr-rich (where Si vacancies cost nothing)": {"Zr": -0.4, "Si": -0.79}, "Si-rich": {"Zr": -1.99, "Si": 0.0}}}, "values": {"migration barrier, eV": {"r²SCAN": 3.81, "PBEsol": 3.76, "RPBE": 3.6, "optB86b-vdW": 3.64}, "vacancy's formation energy, eV": {"against pure Zr": {"r²SCAN": 3.59, "PBEsol": 3.58, "RPBE": 3.28, "optB86b-vdW": 3.44}, "Zr-rich (where Si vacancies cost nothing)": {"r²SCAN": 3.19, "PBEsol": 3.58, "RPBE": 3.05, "optB86b-vdW": 3.44}, "Si-rich": {"r²SCAN": 1.61, "PBEsol": 1.3, "RPBE": 1.39, "optB86b-vdW": 1.43}}, "activation energy with equilibrium vacancies, eV": {"Zr-rich (where Si vacancies cost nothing)": {"r²SCAN": 6.63, "PBEsol": 7.29, "RPBE": 6.43, "optB86b-vdW": 6.99}, "Si-rich": {"r²SCAN": 5.05, "PBEsol": 5.01, "RPBE": 4.77, "optB86b-vdW": 4.98}}, "binding energy of the lowest pair, eV": {"PBEsol": 0.05, "RPBE": 0.22, "optB86b-vdW": 0.09}, "activation energy at a fixed concentration of vacancies, eV": {"r²SCAN": 3.44, "PBEsol": 3.71, "RPBE": 3.38, "optB86b-vdW": 3.55}, "the path's highest hop that moves the guest": {"in which": "the guest moves 2.01 Å", "its top over the lowest pair, eV": {"r²SCAN": 2.21, "PBEsol": 1.98, "RPBE": 1.94, "optB86b-vdW": 1.96}}, "directions": "That barrier is for travel along [1 0 0] or any equivalent. No way in all three dimensions was established. A vacancy that goes further than 6.6 Å from the guest wasn't tried, and might open more directions at that barrier.", "migration barrier within the (0 1 0) plane or any equivalent (an upper bound), eV": {"r²SCAN": 4.08, "PBEsol": 4.03, "RPBE": 3.75, "optB86b-vdW": 3.83}}, "rates": {"about": "Each is log₁₀ of a rate in s⁻¹, as ν exp(−E/kT) with that functional's energy. ν is 3.8 THz, the frequency in a sine-shaped well of the limiting hop's r²SCAN height, length and mass. That leaves out the entropy and the number of equivalent hops, which can add two or more decades, and an error of 0.1 eV is 0.75 decades at 400 °C.", "one pair's passages over the highest saddle": {"100 °C": {"r²SCAN": -38.9, "PBEsol": -38.3, "RPBE": -36.0, "optB86b-vdW": -36.6}, "400 °C": {"r²SCAN": -16.0, "PBEsol": -15.6, "RPBE": -14.4, "optB86b-vdW": -14.7}, "800 °C": {"r²SCAN": -5.3, "PBEsol": -5.1, "RPBE": -4.3, "optB86b-vdW": -4.5}}}, "the lowest form, in r²SCAN": {"form": "The guest lies off the sites, 1.98 Å from the nearest. Empty sites: Zr (3.0 Å from the guest), Zr (3.0 Å from the guest).", "guest's nearest atoms' distances, Å": {"Si": [2.28, 2.29, 2.29, 2.32, 2.32], "Zr": [2.89]}, "guest's Bader charge, e": -2.89, "guest's Bader volume, Å³": 25.6, "guest's moment, μB": 0.0, "relaxation volume, Å³": 2.4, "atoms around the guest (x y z from it, Å)": "Si 0.33 2.25 0.00; Si 0.07 -0.70 2.18; Si 0.07 -0.70 -2.18; Si 2.31 -0.22 0.00; Si -2.18 -0.79 0.00; Zr -0.04 -2.89 0.00; Zr -1.84 1.41 1.87; Zr -1.84 1.41 -1.87"}, "the highest saddle, in r²SCAN": {"on a hop in which": "an atom of Zr moves 3.7 Å", "guest's nearest atoms' distances, Å": {"Si": [2.29, 2.31, 2.34, 2.34, 2.38], "Zr": [2.7]}, "guest's Bader charge, e": -2.69, "guest's Bader volume, Å³": 23.9, "guest's moment, μB": 0.0, "relaxation volume, Å³": 13.2, "atoms around the guest (x y z from it, Å)": "Si 0.01 2.29 0.01; Si 0.04 -0.74 2.19; Si -0.06 -0.83 -2.19; Si -2.17 -0.88 -0.02; Si 2.35 0.03 0.36; Zr 1.24 -2.39 -0.16; Zr 1.78 1.36 -1.97; Zr -1.93 1.32 1.86; Zr -1.92 1.32 -1.89"}, "path": {"about": "Energies here are r²SCAN's with the quicker settings, over form A, which is the lowest with the final ones. These hops can be repeated without end, and each round advances the guest by 1.84 Å along [1 0 0] on average.", "forms": {"A": {"energy, eV": 0.0, "form": "The guest lies off the sites, 1.98 Å from the nearest. Empty sites: Zr (3.0 Å from the guest), Zr (3.0 Å from the guest)."}, "B": {"energy, eV": 0.12, "form": "The guest lies off the sites, 1.98 Å from the nearest. Empty sites: Zr (2.9 Å from the guest), Zr (2.9 Å from the guest)."}, "C": {"energy, eV": 0.19, "form": "The guest lies off the sites, 1.95 Å from the nearest. Empty sites: Zr (2.9 Å from the guest), Zr (4.7 Å from the guest)."}, "D": {"energy, eV": 0.52, "form": "The guest lies off the sites, 0.99 Å from the nearest. Empty sites: Zr (1.0 Å from the guest), Zr (4.1 Å from the guest)."}}, "hops": [{"from": "B", "to": "C", "in which": "an atom of Zr moves 3.7 Å", "top, eV": 3.77}, {"from": "C", "to": "D", "in which": "the guest moves 2.55 Å", "top, eV": 2.02}, {"from": "D", "to": "B", "in which": "the guest moves 2.01 Å", "top, eV": 2.17}]}, "notes_on_the_results": {"doubts": ["A host atom's hop limits the path, and atoms can take wrong sites well under its top. Cycles with two host atoms on wrong sites weren't tried, so the barrier is an upper bound."]}, "run_times": ["r²SCAN relaxation of the perfect supercell, in our DFT code (120 atoms): 83 s on 16 vCPUs (AMD EPYC).", "r²SCAN single points at the full cutoff, on the fine mesh with a search for lower electronic states, and on the coarse mesh, in our DFT code, 9 runs (119 to 120 atoms): 35 to 51 s each on one H100.", "single points in PBEsol, RPBE, optB86b-vdW, in our DFT code, 4 runs (119 to 120 atoms): 10 to 35 s each on one H100.", "relaxations of a reference crystal or molecule in each functional, in our DFT code, 8 runs (1 to 8 atoms): 8 to 342 s each on 8 vCPUs (AMD EPYC, Intel Xeon, Intel Xeon Platinum 8259CL).", "a search for forms and paths with the learned potential PET-MAD-S 1.6, which only proposes structures (119 atoms): 3,211 s on 8 vCPUs (Intel Xeon).", "a stretch of the search for the lowest path, which is many r²SCAN relaxations and elastic bands, in our DFT code (119 atoms): 1,217 s on one H100.", "a search for single sites' forms with the learned potential PET-MAD-S 1.6, which only proposes structures, 2 runs (119 to 120 atoms): 95 to 249 s each on 4 vCPUs (Intel Xeon).", "r²SCAN relaxations of one site, in our DFT code, 2 runs (119 to 120 atoms): 182 to 412 s each on 8 vCPUs (AMD EPYC, AMD EPYC 9755)."]}